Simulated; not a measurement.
{"formula": "Cu2MnSiSe4", "space_group": "Pmn2_1", "property": "vacancy", "of": {"defect": "Mn vacancy", "charge": 0}, "method": {"name": "r²SCAN supercell, relaxed in a fixed cell", "program": "dft", "known_error": "In 25 pure metals the vacancy's energy was 0.3 eV from the measured one on average and up to 1.1 eV off, and five vacancies other than O's in compounds with a gap were 0.2 to 1.1 eV too low; no alloy or metallic compound was checked, and of magnetic compounds only two oxides, whose O vacancies were 0.3 and 0.9 eV too high."}, "notes": ["It is in an antiferromagnetic supercell of 64 atoms that repeats every 12.3 Å.", "In the compound the chemical potential of Mn is at most its element's, and wherever it is lower, the vacancy costs less by as much.", "This functional tends to spread holes that may really be localised, with a distortion and a deep level, and no starting structure was made to localise a single one.", "Only the neutral defect was calculated, though in a crystal with a gap a charged one may cost less.", "The remaining notes are on the crystal's structure and ground state.", "r²SCAN can choose the wrong magnetic order, or give one to a crystal that really has none."], "caution": "Some of these results are doubtful; see the notes after them.", "values": {"formation_energy_with_its_atom_put_in_its_element_eV": 1.86, "the_same_with_no_atom_moved_eV": 2.22, "element_as": "antiferromagnetic δ-Mn (space group Im-3m, lower in r²SCAN than its usual form)", "change_of_net_moment_muB": null}, "structure": {"cell": {"a": 7.906, "b": 6.755, "c": 6.498}, "sites": [["Cu", "4b", 0.2521, 0.1765, 0], ["Mn", "2a", 0, 0.6544, 0.0099], ["Si", "2a", 0, 0.3257, 0.5094], ["Se", "2a", 0, 0.3085, 0.1552], ["Se", "2a", 0, 0.6488, 0.6181], ["Se", "4b", 0.2343, 0.161, 0.6314]], "relaxed_in": "r²SCAN", "starting_structure": "a calculated one from the Materials Project"}, "ground_state": {"method": "r²SCAN", "program": "dft", "energy_above_hull_meV_per_atom": 3, "magnetic_order": "antiferromagnetic"}, "notes_on_the_results": {"notes": ["Relaxing moves the nearest atoms: 4 Se by 0.11 to 0.22 Å inwards.", "It has a net moment of 4.34 μB. This cell's electrons don't divide between the spins in whole numbers, as a lone defect's would, so its moment is unsure. The crystal's gap in r²SCAN is 1.29 eV, and the vacancy leaves 2.0 holes in the valence band or near it. Electrons or holes crowd the band of so small a cell, and an estimate of that, 0.19 eV, has been taken off the energy. Even so, the vacancy's energy can lie 0.5 eV from a lone one's.", "A learned potential (PET-OMat) gave DFT its first guess, and found no other low minimum by pushing the atoms around this vacancy. Seven further starting structures for DFT had a new bond between two of the vacancy's anions, or one anion moved into the empty site. Those gave no clearly lower form.", "The remaining notes are on the crystal's structure and ground state.", "Without a U, the gap in r²SCAN of a compound with moments on an open d shell can be several times too narrow."]}, "run_times": {"this_property": ["The learned potential PET-OMat, relaxations of a supercell with a vacancy (63 atoms, 1 defect position): 35 s on 16 vCPUs (AMD EPYC).", "r²SCAN relaxation in a fixed cell, 9 runs (4 k-points, spin-polarised): from 56 s (63 atoms, 4 steps) to 3.7 min (63 atoms, 15 steps) on 16 vCPUs, summing to 19 min.", "r²SCAN single point, 11 runs (spin-polarised): from 39 s (63 atoms, 4 k-points) to 2.2 min (63 atoms, 16 k-points) on 16 vCPUs, summing to 10 min.", "r²SCAN single point (32 atoms, 8 k-points, spin-polarised): 42 s on 4 vCPUs (AMD EPYC).", "Together these used 8.1 vCPU-hours.", "Its runs, timed or not, include those on the perfect crystal, but not any shared ones behind its element's energy."]}}